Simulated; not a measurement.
{"formula": "Sc3Ni4Ge2Si2", "space_group": "Immm", "property": "Bader charges", "method": {"name": "r²SCAN, with Bader's analysis of the density", "program": "our DFT code", "known_error": "In our tests on over 100 crystals, our DFT code's and VASP's mean charges of an element differed by 0.01 e in the median, and by about 0.3 e at most, in perchlorates, where our DFT code's match a calculation with all the electrons."}, "notes": ["A Bader charge is not an oxidation state: in a salt it's usually smaller, and in an alloy it also counts how the atoms share the space.", "Our own script averages the atoms' charges, and gives any maximum of the density on a bond between two like atoms of a non-metal or metalloid to those atoms.", "Electrons between the atoms, as in an electride, count as an atom's unless the density has a maximum there."], "caution": "The crystal's structure or ground state is in some doubt; see the notes after the results.", "structure": {"cell": {"a": 3.894, "b": 6.508, "c": 12.664}, "sites": [["Sc", "2a", 0, 0, 0], ["Sc", "4j", 0.5, 0, 0.3743], ["Ni", "8l", 0, 0.3045, 0.3282], ["Ge", "4i", 0, 0, 0.2201], ["Si", "4h", 0, 0.1877, 0.5]], "relaxed_in": "r²SCAN", "starting_structure": "a calculated one from the Open Quantum Materials Database"}, "values": {"mean_charges_e": {"Sc": 1.58, "Ni": -0.49, "Ge": -0.46, "Si": -0.93}, "mean_basin_volumes_Å3": {"Sc": 10.6, "Ni": 14.1, "Ge": 16.4, "Si": 19.9}}, "ground_state": {"method": "r²SCAN", "program": "our DFT code", "energy_above_hull_meV_per_atom": 75, "magnetic_order": "none"}, "notes_on_the_results": {"notes": ["The remaining notes are on the crystal's structure and ground state.", "The crystal lies 75 meV per atom above another structure of this formula, one from OQMD in space group Immm too but with its atoms arranged differently."]}, "run_times": {"this_property": ["Our DFT code, r²SCAN single point with Bader charges (11 atoms, 648 k-points): 15 s on 16 vCPUs (AMD EPYC)."]}}